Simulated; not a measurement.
{"formula": "TaSi2", "space_group": "P6_222", "property": "orbital make-up of the electronic states", "method": {"name": "r²SCAN, with Löwdin's projections of the states", "program": "our DFT code", "known_error": "In our tests on 61 crystals, our DFT code and VASP agreed within 0.05 eV on a centre and 1 point on a share nine times in ten, but another choice of orbitals often changes a share by 10 to 60% of itself, and typically moves a centre by 0.1 eV, or by 0.3 for an early metal's d and 0.7 for a metal's p."}, "notes": ["Our DFT code projects the states on free atoms' orbitals, made orthogonal by Löwdin's method, and our own script averages over energy, so counts and shares are approximate.", "A shell's centre is the mean energy of the middle 80% of its filled states, over all its element's atoms, and its marks are the means around their 10% and 90% points. Its count includes its share of the bonds, so a formally empty shell has one too.", "Energies are from the Fermi level, and states are counted down to −17 eV. A shell may have gaps between its marks, so its centre is a mean and needn't be a level. Weight in a distant band can pull a mark far out, and the centre too.", "Densities of states are of both spins, and are converged to about 5%, except beside narrow peaks and in dips. Those at the Fermi level are averaged over about 0.1 eV, so beside a steep edge they take in its tail.", "The rest of the states lies in shells that aren't named, such as most elements' outer s, or in no orbital, as between the atoms. Most metals' empty p shells aren't projected on, so their neighbours' counts and shares take in part of that weight.", "These states are calculated without spin–orbit coupling, which would split Ta 5d."], "values": {"filled_shells": {"Ta 5d": {"electrons_per_atom": 4.4, "centre_eV": -3.18, "lower_mark_eV": -7.8, "upper_mark_eV": -0.9}, "Si 3p": {"electrons_per_atom": 2.7, "centre_eV": -4.63, "lower_mark_eV": -9.9, "upper_mark_eV": -1.8}}, "states_at_the_fermi_level_per_eV_per_atom": 0.31, "mean_states_per_eV_per_atom_in_ranges_from_the_fermi_level": {"−1.5 to 0 eV": 0.26, "−0.3 to 0 eV": 0.32, "0 to 0.3 eV": 0.32, "0 to 1.5 eV": 0.26}, "shares_at_the_fermi_level_percent": {"Ta 5d": 69, "Si 3p": 23, "the rest": 8}, "states_at_the_fermi_level_per_eV_per_atom_of_its_element": {"Ta 5d": 0.65, "Si 3p": 0.11}}, "structure": {"cell": {"a": 4.78, "c": 6.555}, "sites": [["Ta", "3c", 0.5, 0, 0], ["Si", "6i", 0.1583, 0.3166, 0]], "relaxed_in": "r²SCAN", "starting_structure": "a calculated one from the Materials Project"}, "ground_state": {"method": "r²SCAN", "program": "our DFT code", "energy_above_hull_meV_per_atom": 0, "magnetic_order": "none"}, "notes_on_the_results": {"notes": ["Within 1.5 eV of the Fermi level the density of states, per eV and atom and averaged over about 0.1 eV, is highest (0.38) at the lower end of that range. Within 1.5 eV of the Fermi level it is lowest (0.16) at −0.45 eV."]}, "run_times": {"this_property": ["Our DFT code, r²SCAN single point with density of states (9 atoms, 486 k-points, 2,560-point k-mesh for the density of states): 16 s on 16 vCPUs (AMD EPYC)."]}}